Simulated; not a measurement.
{"material": "amorphous Hf₀.₇Tb₀.₃O₁.₈₅ on GaN", "family": "amorphous insulators on GaN and silicon carbide", "design": {"channel": "GaN", "host": "Hf", "guest": "Tb", "share": 0.3, "nitrogen": 0}, "what": "one cell of amorphous Hf₀.₇Tb₀.₃O₁.₈₅", "formula": "Hf24Tb10O63", "method": "Quenched from the melt with the learned potential PET-MAD, which also gave the vibrations, and relaxed with its cell in r²SCAN (our DFT code). The gap with vibrations is from one snapshot, so its difference from the gap at rest is noisy. A gap is at Γ. It passes over one filled level for every 20 anions, and up to as many empty ones that are spread over fewer than ten atoms. The optical permittivity is from r²SCAN in VASP.", "check_against_measurements": {"summary": "Barriers for holes were compared with 18 photoemission values from three groups, mostly of simple oxides on GaN. A change of insulator within one group's values was 0.63 eV off, against 1.03 eV for predicting no change, but among the metal oxides alone it was hardly better than predicting no change. Barriers for electrons failed the same check (1.6 eV off, no better than no change), and oxynitrides, the interface's own dipole and the other properties are unchecked.", "properties": {"barrier for holes": {"bar": "missed, with an error in a change of 0.63 eV, where 0.5 was allowed and predicting no change gives 1.03", "least_change_taken_as_resolved": "0.65 eV"}}, "failed": {"barrier for electrons": "an error in a change of 1.63 eV, against a bar of 0.50 and 1.60 for predicting no change"}}, "known_limit": "Against 12 measured cases on GaN and SiC, ten of this method's conduction edges were within about 0.8 eV, as often high as low. MgO's was about 3 eV too low, and that of an oxide of Al and Ti 1.5 eV too high. So a change in the barrier for electrons between insulators was no better than predicting none. Where our DFT code holds a lanthanide's 4f shell in the core, it uses pslibrary's PAW files with an added f projector. That projector was set by agreement with VASP, so a repeat in VASP isn't wholly independent.", "caveats": ["The learned potential treated Tb as Y. DFT has Tb with its 4f shell in the core, so the edges leave out any 4f levels.", "By our own rule, a cell is partly crystallised if its cations' strongest Bragg peak is over half a perfect crystal's. Glassy ones have 0.15 to 0.4 of it, and some lie between.", "The hybrid's gaps of these glasses can miss those of real films by about 2 eV either way. Silica's is 9.9 eV against a measured 8.9 (Afanas'ev and Stesmans, 2000), and MgO's barriers on GaN are 2.3 eV for holes and 0.1 for electrons, against a measured 1.2 and 2.8 (Supardan and colleagues, 2019)."], "quench_ps": 13.8, "partly_crystallised": false, "density_g_cm3": 8.987, "optical_permittivity_zz": 4.189, "gap_ev": {"r2scan": 4.629, "hse06": 5.688, "dielectric_dependent_pbe0": 6.333, "dielectric_dependent_pbe0_with_vibrations": 5.963}, "cations": {"Hf": {"anions_around": 6.417, "median_bond_angstrom": 2.118}, "Tb": {"anions_around": 7.0, "median_bond_angstrom": 2.356}}, "largest_force_left_ev_angstrom": 0.05, "structure_from_learned_potential": {"lattice_angstrom": [[10.834, 0.0, 0.0], [0.0, 10.834, 0.0], [0.0, 0.0, 10.834]], "sites_fractional": [["O", 0.4024, 0.7264, 0.5763], ["Hf", 0.3169, 0.1929, 0.3435], ["O", 0.7917, 0.7493, 0.6433], ["O", 0.1067, 0.2682, 0.9709], ["Hf", 0.6183, 0.0202, 0.8699], ["O", 0.075, 0.7057, 0.6108], ["O", 0.2545, 0.8733, 0.2217], ["Tb", 0.5022, 0.702, 0.8838], ["O", 0.11, 0.3923, 0.7604], ["O", 0.3824, 0.758, 0.0539], ["O", 0.8235, 0.6491, 0.0546], ["O", 0.0012, 0.448, 0.5375], ["O", 0.4176, 0.3797, 0.7268], ["O", 0.369, 0.004, 0.0381], ["Hf", 0.595, 0.7875, 0.6017], ["Hf", 0.2425, 0.7409, 0.69], ["O", 0.3772, 0.2915, 0.9762], ["O", 0.9416, 0.589, 0.8041], ["Hf", 0.0887, 0.594, 0.4487], ["O", 0.5768, 0.6151, 0.7025], ["O", 0.6155, 0.4919, 0.2175], ["O", 0.9132, 0.1323, 0.2257], ["Hf", 0.8087, 0.2322, 0.6407], ["Hf", 0.3333, 0.0363, 0.7018], ["Hf", 0.1438, 0.343, 0.5797], ["O", 0.1098, 0.9922, 0.0378], ["O", 0.2081, 0.1805, 0.1839], ["O", 0.1916, 0.317, 0.3968], ["O", 0.68, 0.9079, 0.4852], ["O", 0.5966, 0.8734, 0.0091], ["O", 0.9785, 0.9402, 0.4257], ["O", 0.3488, 0.8571, 0.8069], ["Tb", 0.269, 0.432, 0.8717], ["Hf", 0.2503, 0.6805, 0.2067], ["O", 0.7661, 0.3703, 0.4948], ["O", 0.4543, 0.9612, 0.5481], ["Hf", 0.4417, 0.4422, 0.1193], ["O", 0.2163, 0.7291, 0.3974], ["O", 0.8981, 0.8214, 0.9105], ["Hf", 0.2529, 0.1526, 0.0045], ["Tb", 0.8238, 0.8111, 0.3787], ["O", 0.4189, 0.027, 0.3052], ["O", 0.9967, 0.4785, 0.0219], ["O", 0.4664, 0.1088, 0.8008], ["O", 0.6772, 0.757, 0.2213], ["Tb", 0.8026, 0.4571, 0.1348], ["Tb", 0.557, 0.3071, 0.8545], ["O", 0.2205, 0.9103, 0.5965], ["O", 0.5026, 0.5012, 0.4577], ["O", 0.1991, 0.0418, 0.3995], ["Tb", 0.8127, 0.5453, 0.5854], ["Hf", 0.7769, 0.8306, 0.0736], ["Tb", 0.5875, 0.3404, 0.3848], ["O", 0.4684, 0.1993, 0.4616], ["O", 0.2404, 0.5092, 0.5656], ["Tb", 0.9843, 0.0396, 0.8838], ["O", 0.4308, 0.3037, 0.2404], ["Hf", 0.0706, 0.0322, 0.5495], ["Hf", 0.9455, 0.7756, 0.7279], ["O", 0.2662, 0.4913, 0.0708], ["Hf", 0.5631, 0.641, 0.3195], ["O", 0.7219, 0.2805, 0.2434], ["Hf", 0.4741, 0.9092, 0.1595], ["Hf", 0.427, 0.5309, 0.6189], ["O", 0.3324, 0.6101, 0.7928], ["Hf", 0.9517, 0.3695, 0.8645], ["Hf", 0.872, 0.2508, 0.3623], ["O", 0.671, 0.6667, 0.4652], ["Hf", 0.9902, 0.6586, 0.9707], ["Hf", 0.3176, 0.8857, 0.4177], ["Hf", 0.2396, 0.8668, 0.9715], ["O", 0.9162, 0.6435, 0.4248], ["O", 0.4623, 0.8013, 0.3236], ["O", 0.1355, 0.727, 0.0641], ["O", 0.6003, 0.8621, 0.7707], ["Hf", 0.5794, 0.0442, 0.4178], ["O", 0.9054, 0.8669, 0.1938], ["O", 0.4006, 0.5786, 0.2411], ["Tb", 0.1151, 0.3773, 0.1709], ["O", 0.9379, 0.3909, 0.2675], ["O", 0.9723, 0.1974, 0.5239], ["O", 0.9414, 0.2034, 0.7741], ["O", 0.796, 0.0177, 0.983], ["Hf", 0.7445, 0.1482, 0.1133], ["O", 0.1227, 0.7778, 0.838], ["O", 0.8203, 0.3018, 0.0035], ["O", 0.2145, 0.1622, 0.62], ["O", 0.2096, 0.0482, 0.8455], ["O", 0.6402, 0.02, 0.2236], ["O", 0.9776, 0.959, 0.696], ["O", 0.7952, 0.3884, 0.7412], ["Tb", 0.068, 0.9898, 0.2367], ["O", 0.5311, 0.4922, 0.9617], ["O", 0.1255, 0.5567, 0.2691], ["O", 0.725, 0.154, 0.4627], ["O", 0.6936, 0.1414, 0.7474], ["O", 0.6011, 0.1641, 0.9977]]}, "structure_after_r2scan": {"lattice_angstrom": [[10.696, -0.064, 0.004], [-0.064, 11.015, 0.17], [0.004, 0.17, 10.794]], "sites_fractional": [["O", 0.3973, 0.7292, 0.5745], ["Hf", 0.3141, 0.188, 0.3434], ["O", 0.792, 0.7539, 0.6373], ["O", 0.1129, 0.271, 0.9677], ["Hf", 0.6133, 0.0204, 0.8718], ["O", 0.0789, 0.7019, 0.6154], ["O", 0.2572, 0.8769, 0.2167], ["Tb", 0.5047, 0.7048, 0.8861], ["O", 0.1088, 0.3916, 0.7545], ["O", 0.3808, 0.7589, 0.0564], ["O", 0.8295, 0.6502, 0.0619], ["O", 0.998, 0.4451, 0.5357], ["O", 0.427, 0.3857, 0.7306], ["O", 0.3727, 0.0037, 0.0341], ["Hf", 0.5939, 0.7928, 0.6019], ["Hf", 0.2437, 0.7468, 0.697], ["O", 0.3832, 0.2907, 0.9778], ["O", 0.9341, 0.5917, 0.8023], ["Hf", 0.0884, 0.5938, 0.4517], ["O", 0.5771, 0.6217, 0.7033], ["O", 0.6161, 0.4909, 0.2257], ["O", 0.9184, 0.1402, 0.2262], ["Hf", 0.8084, 0.2346, 0.6398], ["Hf", 0.3345, 0.0383, 0.6991], ["Hf", 0.1407, 0.3398, 0.5753], ["O", 0.1099, 0.9931, 0.0357], ["O", 0.2109, 0.1733, 0.1807], ["O", 0.1826, 0.3069, 0.3887], ["O", 0.6813, 0.9116, 0.4827], ["O", 0.5969, 0.8732, 0.0099], ["O", 0.9748, 0.9431, 0.4272], ["O", 0.3512, 0.8583, 0.8109], ["Tb", 0.2693, 0.4272, 0.8707], ["Hf", 0.2518, 0.6847, 0.2114], ["O", 0.7654, 0.372, 0.4941], ["O", 0.4568, 0.9582, 0.5489], ["Hf", 0.4429, 0.4434, 0.1208], ["O", 0.2087, 0.7346, 0.3957], ["O", 0.8957, 0.8194, 0.9073], ["Hf", 0.2563, 0.1517, 0.0014], ["Tb", 0.8217, 0.8112, 0.3791], ["O", 0.4197, 0.0243, 0.306], ["O", 0.9977, 0.4763, 0.0163], ["O", 0.4656, 0.1123, 0.7983], ["O", 0.6745, 0.7562, 0.2189], ["Tb", 0.7959, 0.4553, 0.1273], ["Tb", 0.5708, 0.31, 0.8591], ["O", 0.2197, 0.912, 0.5989], ["O", 0.5056, 0.5019, 0.4622], ["O", 0.1998, 0.0368, 0.3997], ["Tb", 0.8051, 0.5471, 0.588], ["Hf", 0.7797, 0.8294, 0.0718], ["Tb", 0.5852, 0.3405, 0.3889], ["O", 0.4643, 0.1935, 0.4632], ["O", 0.2432, 0.498, 0.5559], ["Tb", 0.982, 0.0361, 0.8798], ["O", 0.427, 0.3055, 0.2426], ["Hf", 0.069, 0.0331, 0.5473], ["Hf", 0.9444, 0.7748, 0.7257], ["O", 0.2679, 0.488, 0.0666], ["Hf", 0.562, 0.6394, 0.3199], ["O", 0.7176, 0.2764, 0.2414], ["Hf", 0.4737, 0.9091, 0.1614], ["Hf", 0.4261, 0.535, 0.621], ["O", 0.3323, 0.6092, 0.7916], ["Hf", 0.9517, 0.3675, 0.8628], ["Hf", 0.8714, 0.2539, 0.3601], ["O", 0.6666, 0.6736, 0.4664], ["Hf", 0.992, 0.6555, 0.9697], ["Hf", 0.3184, 0.8836, 0.4202], ["Hf", 0.2384, 0.8685, 0.9762], ["O", 0.9148, 0.6438, 0.4279], ["O", 0.4557, 0.7945, 0.3219], ["O", 0.1305, 0.7287, 0.0719], ["O", 0.602, 0.8653, 0.7701], ["Hf", 0.5816, 0.0468, 0.417], ["O", 0.9034, 0.8732, 0.1934], ["O", 0.4002, 0.5769, 0.2386], ["Tb", 0.1184, 0.3754, 0.1736], ["O", 0.9337, 0.3953, 0.2631], ["O", 0.9718, 0.1971, 0.5233], ["O", 0.9432, 0.2055, 0.7731], ["O", 0.7965, 0.0171, 0.985], ["Hf", 0.7468, 0.1456, 0.1144], ["O", 0.1221, 0.7754, 0.8437], ["O", 0.8151, 0.3006, 0.9991], ["O", 0.2168, 0.1621, 0.6142], ["O", 0.2103, 0.0481, 0.8428], ["O", 0.6426, 0.0186, 0.2267], ["O", 0.9793, 0.9571, 0.695], ["O", 0.7889, 0.3852, 0.7428], ["Tb", 0.0689, 0.9921, 0.2359], ["O", 0.5457, 0.4915, 0.9682], ["O", 0.1318, 0.5528, 0.2753], ["O", 0.7239, 0.1585, 0.4661], ["O", 0.6964, 0.1399, 0.7494], ["O", 0.6005, 0.1575, 0.9994]]}, "run_times": ["r²SCAN and HSE06 on the channel's crystal in our DFT code (4 atoms): 11 s on 16 vCPUs (Intel Xeon).", "melt, quench and vibrations of the glass with PET-MAD, 6 runs (97 atoms): 1,595 to 2,672 s each on 4 vCPUs (AMD EPYC).", "r²SCAN relaxation of the glass in our DFT code, 6 runs (97 atoms): 107 to 1,004 s each on 16 vCPUs (AMD EPYC, Intel Xeon).", "levels of the glass in our DFT code, once with HSE06 and twice with dielectric-dependent PBE0, 6 runs (97 atoms): 552 to 1,578 s each on 16 vCPUs (AMD EPYC, Intel Xeon).", "melt and quench of the insulator on the channel with PET-MAD, 10 runs (291 atoms): 1,401 to 2,386 s each on 16 vCPUs (AMD EPYC).", "r²SCAN relaxation of the stack in our DFT code, 10 runs (381 atoms): 451 to 1,040 s each on 16 vCPUs (AMD EPYC, Intel Xeon)."]}